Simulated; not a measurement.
{"molecule": "Ti(NMe2)", "what": "The cross section and rate for the ionisation of (dimethylamido)titanium by electrons, with its polarisability, in the gas", "formula": "C2H6NTi", "ligands": {"NMe2": "dimethylamido"}, "about": "Each species is calculated as one molecule in vacuum, in its lowest form found. Molecules are chosen to fill series, and some have never been made.", "series": ["The ions of M(NMe2), in the gas", "The ions of TiX, in the gas", "The ions of TiFₙ(NMe2), in the gas", "The ions of TiClₙ(NMe2), in the gas", "The ions of Ti(NH2)ₙ(NMe2), in the gas", "The ions of Ti(NMe2)ₙ, in the gas", "The ions of Ti(NMe2)(OH)ₙ, in the gas"], "method": {"structure": "The lowest form found of the neutral, a quartet, from starts that the learned potential OrbMol-v2 proposed. It was relaxed in ωB97X-D3(BJ), in PySCF.", "cross_section": "The binary-encounter-Bethe (BEB) model of Kim and Rudd (Phys. Rev. A 50, 3954), a formula with no fitted constant, on the binding and kinetic energies of Hartree–Fock orbitals from PySCF 2.15.1. Those are in def2-TZVP. The level with the largest share (96%) of the orbital that ωB97X-D3(BJ)'s ion lacks is moved to ωB97M-V's vertical ionisation energy, as is any that lies above that, and the others keep Hartree–Fock's energies, which are often too deep. The rates depend strongly on those levels, so they're rougher than the peak. It's the total over all the ions that a collision gives, but leaves out excitation followed by autoionisation. Orbitals of like energies are listed together. Atoms beyond Ne have that basis uncontracted, and SBKJC core potentials, after Huo and Kim (Chem. Phys. Lett. 319, 576). Ionisation from those cores is left out.", "on_G₀W₀'s_levels": "The same sum, on ωB97X-D3(BJ)'s orbitals in that basis, with their binding energies from PySCF's G₀W₀ (density-fitted, by analytic continuation), and with no level moved. Each estimates a band of the photoelectron spectrum, without spin–orbit coupling, though beyond about 20 eV a real band often breaks up into satellites. Levels that DFT puts deeper than 40 eV only keep DFT's energies, and are marked so. A level's make-up is Löwdin's, in the free atoms' orbitals. Each spin has levels of its own, which only roughly stand for the ion's multiplets.", "dipole_and_polarisability": "ωB97M-V without its VV10 term, in PySCF, with all electrons in x2c-TZVPPall and diffuse functions. The polarisability is the electronic part alone, from the dipole in small static fields."}, "checks_against_measurements": ["On 1 measured peak cross section of a transition metal's compound, BEB on Hartree–Fock's levels is off by 0.30 Å² (2.0%), but that is too few to judge. BEB on G₀W₀'s levels is off by 9.7%.", "The rates, and the cross sections away from the peak, aren't checked.", "On 23 measured first photoelectron bands of transition metals' compounds (mostly closed shells), G₀W₀ is off by a mean of 0.25 eV (2.6%) and at most 0.7 eV, which passes the limit of 5% that was set beforehand. Their deeper levels aren't checked.", "On 16 measured polarisabilities (of hydrides, halides, three metallocenes and OsO4), ωB97M-V is off by a mean of 0.31 Å³ (3.6%), which passes the limit of 6% that was set beforehand, as do its trends. It had no case like this one, so this counts as unchecked."], "doubts": ["Some of these results are doubtful; see the notes after them."], "vertical_ionisation_energy_eV": {"ωB97M-V": 5.96, "PBE0-D3(BJ)": 6.09, "r²SCAN-D4": 6.06, "B2GP-PLYP-D3(BJ)": 6.0, "CCSD(T)": 6.1}, "Hartree–Fock_orbitals_[binding_eV,kinetic_eV,electrons]": [[6.2, 10.2, 1, "moved to the ionisation energy"], [8.5, 39.2, 1], [8.8, 40.4, 1], [10.0, 98.4, 1], [10.3, 94.3, 1], [11.6, 44.4, 1], [11.9, 48.1, 1], [13.4, 34.3, 2], [14.2, 27.4, 2], [15.7, 34.0, 2], [16.2, 25.8, 2], [16.5, 28.4, 2], [21.9, 40.2, 2], [25.3, 36.6, 2], [31.2, 46.7, 2], [45.5, 64.6, 3], [50.0, 64.7, 3], [75.8, 36.6, 1], [79.6, 36.7, 1], [305.6, 436.0, 4], [421.5, 601.9, 2]], "BEB_cross_section_Å²": {"8 eV": 0.879, "10 eV": 1.8, "12 eV": 2.75, "15 eV": 4.19, "20 eV": 6.71, "30 eV": 9.98, "50 eV": 12.3, "70 eV": 12.7, "100 eV": 12.1, "200 eV": 9.54, "500 eV": 5.61, "1000 eV": 3.41}, "its_peak": {"eV": 67, "Å²": 12.7}, "BEB_rate_coefficient_for_Maxwellian_electrons_m³_per_s": {"kT = 2 eV": {"value": 2.1e-15, "with_the_methods'_highest_and_lowest_ionisation_energies": [2e-15, 2.1e-15]}, "kT = 3 eV": {"value": 8.6e-15, "with_the_methods'_highest_and_lowest_ionisation_energies": [8.1e-15, 8.6e-15]}, "kT = 5 eV": {"value": 3.3e-14, "with_the_methods'_highest_and_lowest_ionisation_energies": [3.1e-14, 3.3e-14]}, "kT = 10 eV": {"value": 1.2e-13, "with_the_methods'_highest_and_lowest_ionisation_energies": [1.1e-13, 1.2e-13]}}, "on_G₀W₀'s_levels": {"G₀W₀_levels_[binding_eV,kinetic_eV,electrons,make-up]": [[6.3, 15.6, 1, "84% Ti 4s"], [6.7, 95.3, 1, "94% Ti 3d"], [7.1, 96.1, 1, "95% Ti 3d"], [8.0, 42.7, 2, "67% N 2p"], [10.8, 47.5, 2, "48% N 2p"], [12.7, 34.5, 2, "52% C 2p, 32% H 1s"], [13.5, 28.0, 2, "59% C 2p, 38% H 1s"], [14.7, 35.1, 2, "48% C 2p, 28% N 2p"], [15.2, 27.0, 3, "52% C 2p, 26% H 1s"], [15.4, 28.7, 1, "50% C 2p, 25% H 1s"], [19.5, 41.3, 2, "32% H 1s, 24% C 2p"], [22.5, 37.8, 2, "48% C 2s, 32% H 1s"], [26.7, 47.5, 2, "41% N 2s, 28% C 2s"], [40.6, 64.2, 3, "99% Ti 3p", "DFT's"], [42.8, 64.4, 3, "99% Ti 3p", "DFT's"], [65.9, 36.4, 1, "99% Ti 3s", "DFT's"], [67.8, 36.5, 1, "99% Ti 3s", "DFT's"], [279.7, 435.5, 4, "99% C 1s", "DFT's"], [390.8, 601.4, 2, "100% N 1s", "DFT's"]], "BEB_cross_section_Å²": {"8 eV": 0.701, "10 eV": 1.9, "12 eV": 3.03, "15 eV": 4.72, "20 eV": 7.69, "30 eV": 11.4, "50 eV": 14.1, "70 eV": 14.5, "100 eV": 13.9, "200 eV": 10.9, "500 eV": 6.4, "1000 eV": 3.88}, "its_peak": {"eV": 67, "Å²": 14.5}, "BEB_rate_coefficient_for_Maxwellian_electrons_m³_per_s": {"kT = 2 eV": 2.1e-15, "kT = 3 eV": 9.1e-15, "kT = 5 eV": 3.6e-14, "kT = 10 eV": 1.3e-13}, "agreement": "Its first level, at 6.27 eV, is 5% above ωB97M-V's vertical ionisation energy. Its peak is 14% above that on Hartree–Fock's levels, and its rate at kT = 3 eV is 5% above theirs."}, "in_ωB97M-V": {"dipole_moment_D": 0.37, "mean_polarisability_Å³": 19.9}, "atoms_in_ωB97X-D3(BJ)_Å": "Ti 0.000 0.000 0.000; C 1.466 2.427 -0.937; N 1.533 1.112 -0.337; C 2.893 0.732 -0.020; H 0.427 2.691 -1.166; H 2.034 2.480 -1.880; H 1.865 3.207 -0.271; H 3.363 1.430 0.691; H 3.532 0.699 -0.916; H 2.916 -0.265 0.436", "notes_on_the_results": {"doubts": ["The doublet of Ti(NMe2) lies too close to its quartet to be sure of its spin.", "In r²SCAN-D4, Ti(NMe2)⁺ at the neutral's structure slid away from the electronic state that it started in."]}, "run_times": ["ωB97X-D3(BJ) relaxations of a neutral species, with its vibrations, and its single points in four functionals and with spin–orbit coupling, and its ions at that structure, its Hartree–Fock orbitals and its dipole in small fields, in PySCF (10 atoms): 1,834 s on 4 vCPUs (AMD EPYC).", "ωB97X-D3(BJ) single points of a neutral and its cation, with the neutral's Hartree–Fock orbitals and G0W0 levels, in PySCF (10 atoms): 121 s on 4 vCPUs (Intel Xeon)."]}